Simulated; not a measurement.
{"formula": "PdSe2", "space_group": "P2_1/c", "property": "point defect", "of": {"defect": "F on Se's site"}, "method": {"name": "r²SCAN+rVV10 supercell at one k-point, searched from several starting structures in PBEsol, corrected for its size, and set against HSE06's band edges", "program": "VASP 6.6.1, with our DFT code for the band edges and the permittivity, and pydefect 0.10.1 for the correction"}, "notes": ["Charges from +1 to −3 were calculated, in a supercell of 48 atoms whose images lie 10.1 Å apart. There, at one mean-value k-point, away from Γ, VASP relaxed 20 defect structures with PBEsol, and then, with r²SCAN+rVV10, the best at each charge that the defect held. A relaxation stops, often at its first step in the second functional, once it is predicted to gain under 4 meV more in the first or 8 meV in the second, and that gain is counted. One that runs out of steps may have up to 50 meV left. The size correction (after Kumagai and Oba) uses a static permittivity of 9.0 to 18.1 by axis.", "This method has missed carriers that trap themselves on low-spin Co in its oxides, so it may miss one on Pd here, and a level near a band edge may in truth be deeper.", "F₂ is taken as no richer than at 1000 K and 1 bar, and all else is at 0 K."], "caution": "Some of these results are doubtful; see the notes after them.", "structure": {"cell": {"a": 4.176, "b": 5.723, "c": 5.88, "beta": 110.62}, "sites": [["Pd", "2a", 0, 0, 0], ["Se", "4e", 0.191, 0.1098, 0.6658]], "relaxed_in": "r²SCAN+rVV10", "starting_structure": "a calculated one from the Alexandria database"}, "values": {"host_band_gap_eV": 1.04, "stable_charges": [0, -1], "further_charges_may_be_stable": true, "transition_levels": [{"charges": "0/-1", "above_valence_band_eV": null, "below_conduction_band_eV": null}], "formation_energy_with_fermi_level_at_valence_band_top_eV": {"+1": 1.89, "0": null, "-1": 1.79, "-2": 3.23, "-3": 4.52}, "formation_energy_with_fermi_level_in_mid_gap_eV": null, "growth_for_these_energies": {"favours_the_defect": "most", "chemical_potentials_from_elements_at_0_K_eV": {"F": -2.25, "Se": -0.18}, "in_equilibrium_with": ["solid PdSe from the Materials Project", "solid SeF₄ from the Materials Project"]}, "unpaired_electrons": {"0": 1, "-1": 0}}, "ground_state": {"method": "r²SCAN+rVV10", "program": "our DFT code", "energy_above_hull_meV_per_atom": 10, "magnetic_order": "none"}, "notes_on_the_results": {"notes": ["Aligned by the mean electrostatic potential, HSE06's valence-band top lies 0.43 eV below r²SCAN+rVV10's, and its conduction-band bottom 0.19 eV above r²SCAN+rVV10's, whose gap is 0.42 eV with the supercell's settings. Unless it is said below, a deep level stays put while those edges move, so its depth changes by that edge's shift.", "It isn't clear whether one of its orbitals shifts with a band edge from r²SCAN to HSE06, which leaves its acceptor level (between 0.23 and 0.65 eV above the valence-band top) unsettled.", "At a charge of 0, with one unpaired electron and 65% of the atoms' spin on one Se and one Pd, it has 2 Pd at 2.15 Å, where Se had 1 Se at 2.40 Å and 2 Pd at 2.45 Å (of which 1 Se is now 2.84 Å away), and lies 0.6 Å off the site. At a charge of −1, it has 2 Pd at 2.15 Å, where Se had 1 Se at 2.40 Å and 2 Pd at 2.45 Å (of which 1 Se is now 2.97 Å away), and lies 0.6 Å off the site.", "At a charge of −3 it or the atoms near it can rearrange, but the best such structure that was found misses being stable by 0.66 eV where it comes nearest: it has 1 Pd at 2.02 Å, where Se had 1 Se at 2.40 Å and 2 Pd at 2.45 Å (of which 1 Pd is now 3.48 Å away and 1 Se is now 2.96 Å away), and lies 0.9 Å off the site.", "At a charge of −1 the defect can capture a hole from the valence-band top, which frees 0.65 eV. Its luminescence isn't settled, since its level (0/−1) turns on whether one of its orbitals moves with a band edge, which is in doubt, so these numbers are only for information. The atoms then move, by 7.0 amu^½ Å in mass-weighted distance, and give 0.08 eV to phonons, so the emission peaks at 0.57 eV. They relax too little within the cell for the phonons' energy to be told from noise, but by a classical estimate the band is 0.15 eV wide at half its height at 300 K. As it came, that energy is 16 meV, for a Huang–Rhys factor of 4.9, which is only for information. The two states' parabolas cross 1.0 eV up, which is the classical barrier to capture without light. Any error in HSE06's gap passes into these energies.", "The charge +1 would be stable if its energy weren't taken to move with the valence-band top from r²SCAN to HSE06. In our runs HSE06 gave about two thirds of such defects a positive charge, so any level near that band may be wrong, and +1 may be stable.", "These numbers aren't settled, and are only for information. With the Fermi level at the valence-band top, the formation energy came out at 1.14 eV at a charge of 0. Counted from the valence-band top, the runs put the level (0/−1) at 0.65 eV. In mid-gap the formation energy came out at 1.14 eV.", "At a charge of +1 and −2, where it isn't stable, the last carriers may be the band's own, which only so small a cell holds near the defect. Only the nearest neighbours are listed, so longer bonds may be left out.", "The remaining notes are on the crystal's structure and ground state.", "The crystal lies 10 meV per atom above another structure of this formula, one built by analogy with a form of PtSe₂, in space group P-3m1.", "In r²SCAN+rVV10, a gap as narrow as this crystal's is often half the real one, or less."], "on_the_method": {"known_error": "Twenty donors' levels were 0.15 eV from measured ones on average, but the seven deeper than 0.1 eV were 0.4 off and the worst 1.4; formation energies were 0.5 eV off for Schottky and Frenkel pairs, nearly all in halides, and a like calculation of neutral oxygen vacancies was 0.8 eV off."}}, "run_times": {"this_property": ["Our DFT code, r²SCAN single point, 2 runs (6 atoms): 7 s (72 k-points) and 16 s (320 k-points) on 4 vCPUs (AMD EPYC).", "Our DFT code, r²SCAN single point with band energies (6 atoms, 162 k-points, bands at 277 k-points): 10 s on 16 vCPUs (AMD EPYC).", "Our DFT code, r²SCAN single point with band energies, 2 runs (6 atoms, 162 k-points): 10 s (bands at 15 k-points) and 12 s (bands at 44 k-points) on 4 vCPUs (AMD EPYC).", "Our DFT code, HSE06 single point with band energies (6 atoms, 126 k-points, bands at 8 k-points): 2.4 min on 16 vCPUs (Intel Xeon).", "Our DFT code, r²SCAN single point with band energies (6 atoms, 160 k-points, bands at 4 k-points): 16 s on 4 vCPUs (Intel Xeon).", "Our DFT code, r²SCAN DFPT Γ-point phonons, permittivity and Born charges with their ground state (6 atoms, 320 k-points, further k-points of its own for the field's response): 1.8 min on 16 vCPUs (Intel Xeon).", "pydefect, finite-size charge corrections, 22 runs: 1 to 3 s each on 4 vCPUs (AMD EPYC), summing to 47 s.", "Its runs, timed or not, include those on the perfect crystal, and any on an element, but not those behind its hull of competing phases."]}}